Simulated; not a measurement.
{"formula": "Sc3RhAl3Si2", "space_group": "P-62m", "property": "orbital make-up of the electronic states", "method": {"name": "r²SCAN, with Löwdin's projections of the states", "program": "our DFT code", "known_error": "In our tests on 61 crystals, our DFT code and VASP agreed within 0.05 eV on a centre and 1 point on a share nine times in ten, but another choice of orbitals often changes a share by 10 to 60% of itself, and typically moves a centre by 0.1 eV, or by 0.3 for an early metal's d and 0.7 for a metal's p."}, "notes": ["Our DFT code projects the states on free atoms' orbitals, made orthogonal by Löwdin's method, and our own script averages over energy, so counts and shares are approximate.", "A shell's centre is the mean energy of the middle 80% of its filled states, over all its element's atoms, and its marks are the means around their 10% and 90% points. Its count includes its share of the bonds, so a formally empty shell has one too.", "Energies are from the Fermi level, and states are counted down to −12 eV, or −17 for Sc 3d, Al 3p and Si 3p. A shell may have gaps between its marks, so its centre is a mean and needn't be a level. Weight in a distant band can pull a mark far out, and the centre too.", "Densities of states are of both spins, and are converged to about 5%, except beside narrow peaks and in dips. Those at the Fermi level are averaged over about 0.1 eV, so beside a steep edge they take in its tail.", "The rest of the states lies in shells that aren't named, such as most elements' outer s, or in no orbital, as between the atoms. Most metals' empty p shells aren't projected on, so their neighbours' counts and shares take in part of that weight.", "The d shell of Sc is wide enough to take in part of the neighbours' states, so its weight in the filled states and at the Fermi level can be too high."], "structure": {"cell": {"a": 6.592, "c": 4.057}, "sites": [["Sc", "3f", 0.4189, 0, 0], ["Rh", "1a", 0, 0, 0], ["Al", "3g", 0.7602, 0, 0.5], ["Si", "2d", "1/3", "2/3", 0.5]], "relaxed_in": "r²SCAN", "starting_structure": "a calculated one from the Open Quantum Materials Database"}, "values": {"filled_shells": {"Sc 3d": {"electrons_per_atom": 1.9, "centre_eV": -2.35, "lower_mark_eV": -6.1, "upper_mark_eV": -0.4}, "Rh 4d": {"electrons_per_atom": 8.5, "centre_eV": -3.22, "lower_mark_eV": -4.7, "upper_mark_eV": -1.9}, "Al 3p": {"electrons_per_atom": 2.3, "centre_eV": -3.89, "lower_mark_eV": -8.5, "upper_mark_eV": -1.1}, "Si 3p": {"electrons_per_atom": 3.2, "centre_eV": -3.39, "lower_mark_eV": -6.3, "upper_mark_eV": -1.6}}, "states_at_the_fermi_level_per_eV_per_atom": 0.31, "mean_states_per_eV_per_atom_in_ranges_from_the_fermi_level": {"−1.5 to 0 eV": 0.38, "−0.3 to 0 eV": 0.27, "0 to 0.3 eV": 0.38, "0 to 1.5 eV": 0.59}, "shares_at_the_fermi_level_percent": {"Sc 3d": 58, "Al 3p": 18, "Rh 4d": 10, "Si 3p": 5, "the rest": 9}, "states_at_the_fermi_level_per_eV_per_atom_of_its_element": {"Sc 3d": 0.53, "Rh 4d": 0.29, "Al 3p": 0.16, "Si 3p": 0.071}}, "ground_state": {"method": "r²SCAN", "program": "our DFT code", "energy_above_hull_meV_per_atom": 0, "magnetic_order": "none"}, "notes_on_the_results": {"notes": ["Within 1.5 eV of the Fermi level the density of states, per eV and atom and averaged over about 0.1 eV, is highest (0.89) at +0.85 eV. Within 1.5 eV of the Fermi level it is lowest (0.19) at −0.65 eV."]}, "run_times": {"this_property": ["Our DFT code, r²SCAN single point with density of states (9 atoms, 324 k-points, 2,304-point k-mesh for the density of states): 17 s on 16 vCPUs (AMD EPYC)."]}}